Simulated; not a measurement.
{"formula": "ZnSb2O6", "space_group": "P4_2/mnm", "property": "relaxed structure and ground state", "method": {"name": "vdW-DF2", "program": "VASP 6.6.1", "in_general": "The crystal is relaxed with density functional theory in VASP, a plane-wave PAW code, using vdW-DF2, a nonlocal van der Waals functional, with spin. DFT starts from a learned potential's guess (PET-MAD or PET-OMat) where that lies near the starting structure, and from the starting structure too where the guess goes far. A few collinear magnetic orders are tried wherever a moment survives, and the relaxation keeps the starting symmetry unless such an order lowers it. All this is at 0 K, for perfectly ordered crystals, without zero-point energy, spin–orbit coupling or a Hubbard U. VASP gives the energies, forces and stresses, and our own optimiser moves the atoms and the cell, with the stress corrected for the finite cutoff."}, "values": {"volume_Å3_per_atom": 12.46, "density_g_per_cm3": 6.0, "formation_energy_eV_per_atom": -1.463, "band_gap_eV": 0.0, "magnetic_order": "none"}, "structure": {"cell": {"a": 4.827, "c": 9.625}, "sites": [["Zn", "2a", 0, 0, 0], ["Sb", "4e", 0, 0, 0.3321], ["O", "4f", 0.3113, 0.3113, 0], ["O", "8j", 0.3022, 0.3022, 0.3276]], "relaxed_in": "vdW-DF2", "starting_structure": "a measured one from the Crystallography Open Database", "before_relaxation": {"space_group": "P4_2/mnm", "cell": {"a": 4.664, "c": 9.263}, "sites": [["Zn", "2a", 0, 0, 0], ["Sb", "4e", 0, 0, 0.3322], ["O", "4f", 0.315, 0.315, 0], ["O", "8j", 0.304, 0.304, 0.325]]}}, "measured": ["Measured at an unlisted temperature: a = 4.664 Å and c = 9.263 Å (Ercit et al., The Canadian Mineralogist, 2002; COD 9004697). The relaxed volume is 11.3% larger. In the measured cell, the relaxed fractional coordinates put every atom within 0.03 Å of its measured place."], "notes_on_the_results": {"notes": ["Relaxed ZnSb₂O₆: space group P4_2/mnm, 18 atoms in the primitive cell, 12.46 Å³ per atom, 6.00 g/cm³", "Neighbours: Zn has 6 O (2 at 2.12 and 4 at 2.14 Å) [ZnO₆ octahedron, angles 78 to 102°]. Sb has 6 O (2 at 2.05, 2 at 2.06 and 2 at 2.07 Å) [SbO₆ octahedron, angles 77 to 100°]. O1 has 2 Sb at 2.07 Å and 1 Zn at 2.12 Å. O2 has 2 Sb at 2.05 and 2.06 Å and 1 Zn at 2.14 Å. The shortest Zn–Sb distance is 3.20 Å and Sb–Sb 3.23 Å.", "Formation energy: −1.463 eV per atom, from hcp Zn (space group P6_3/mmc), rhombohedral Sb (space group R-3m) and O₂ molecules.", "Magnetism: no moments. No lower state came from starting with parallel spins.", "Band gap (vdW-DF2): none, or under 0.05 eV, as the valence and conduction bands touch or nearly do. The density of states at the Fermi level, averaged over about 0.1 eV, is under 0.02 per eV per atom."]}, "run_times": {"this_calculation": ["VASP, vdW-DF2 single point, 4 runs (18 atoms): from 40 s (64 k-points, light settings) to 97 s (192 k-points) on 32 vCPUs, summing to 4.4 min.", "The learned potential PET-OMat, finite-difference Hessian to precondition DFT's relaxation (18 atoms): 8 s on 4 vCPUs (Intel Xeon).", "VASP, vdW-DF2 relaxation (18 atoms, 100 k-points, 3 steps): 3.3 min on 32 vCPUs (AMD EPYC).", "VASP, vdW-DF2 single point with band energies (18 atoms, 192 k-points, bands at 240 k-points): 9.0 min on 32 vCPUs (AMD EPYC).", "Together these used 8.9 vCPU-hours."]}}